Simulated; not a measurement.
{"formula": "BaMnRhAs2", "space_group": "I-4m2", "property": "Bader charges", "method": {"name": "r²SCAN, with Bader's analysis of the density", "program": "our DFT code", "known_error": "In our tests on over 100 crystals, our DFT code's and VASP's mean charges of an element differed by 0.01 e in the median, and by about 0.3 e at most, in perchlorates, where our DFT code's match a calculation with all the electrons."}, "notes": ["Sites are numbered by element in the order of the structure's list, and are given only where an element's atoms differ by 0.05 e or more.", "A range is over the atoms of one site, which the magnetic order or its distortion makes unlike.", "A Bader charge is not an oxidation state: in a salt it's usually smaller, and in an alloy it also counts how the atoms share the space.", "Our own script averages the atoms' charges, and gives any maximum of the density on a bond between two like atoms of a non-metal or metalloid to those atoms.", "Electrons between the atoms, as in an electride, count as an atom's unless the density has a maximum there.", "The remaining notes are on the crystal's structure and ground state.", "r²SCAN can give a metal moments that are too large, or that the real one lacks, and can choose the wrong order."], "caution": "The crystal's structure or ground state is in some doubt; see the notes after the results.", "structure": {"cell": {"a": 4.103, "c": 12.96}, "sites": [["Ba", "2a", 0, 0, 0], ["Mn", "2c", 0, 0.5, 0.25], ["Rh", "2d", 0, 0.5, 0.75], ["As", "4e", 0, 0, 0.3577]], "relaxed_in": "r²SCAN", "starting_structure": "a calculated one from the Open Quantum Materials Database"}, "values": {"mean_charges_e": {"Ba": 1.32, "Mn": 0.82, "Rh": -0.42, "As": -0.86}, "charges_of_unlike_sites_e": {"As": {"from": -0.88, "to": -0.83}}, "mean_basin_volumes_Å3": {"Ba": 26.4, "Mn": 12.6, "Rh": 20.1, "As": 25.0}}, "ground_state": {"method": "r²SCAN", "program": "our DFT code", "energy_above_hull_meV_per_atom": 79, "magnetic_order": "antiferromagnetic"}, "notes_on_the_results": {"notes": ["The remaining notes are on the crystal's structure and ground state.", "In its magnetic order, a distortion strains the crystal by up to 0.4% and shifts atoms by up to 0.02 Å, which is averaged out in the structure that is given."]}, "run_times": {"this_property": ["Our DFT code, r²SCAN single point with Bader charges (10 atoms, 432 k-points, spin-polarised): 57 s on 16 vCPUs (AMD EPYC)."]}}